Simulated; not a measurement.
{"formula": "Ca5(HAsO4)2(AsO4)2·4H2O", "space_group": "C2/c", "property": "refractive index and optical absorption", "method": {"name": "r²SCAN by independent particles, moved to HSE06's gap, without excitons, local fields, phonons or spin–orbit coupling", "program": "dft", "known_error": "In our tests on 54 crystals with direct gaps over 1.2 eV, it missed the refractive index measured below the gap by 3% on average, while Abbe numbers were about a quarter too high, and absorption near the edge was often only half the measured."}, "notes": ["The onsets share the error of HSE06's gap. In our tests on 19 crystals other than halides to which it gave over 6 eV, HSE06 missed the measured gap, mostly an edge of absorption, by 0.65 eV on average, and was usually too narrow.", "The remaining notes are on the crystal's structure and ground state.", "The gap in r²SCAN is typically 20 to 30% too narrow, by our tests."], "values": {"refractive_index_at_long_wavelengths": 1.62, "electronic_permittivity": 2.62, "refractive_index_at_589_nm": 1.63, "birefringence_at_long_wavelengths": 0.005, "birefringence_at_589_nm": 0.005, "abbe_number": 60, "onset_of_direct_absorption_at_1_per_μm_eV": 6.6, "onset_above_band_gap_eV": 0.57, "onset_of_direct_absorption_at_10_per_μm_eV": 7.23, "direct_absorption_at_589_nm_per_μm": 0, "efficiency_of_an_ideal_solar_cell_0.5_μm_thick_by_direct_absorption_percent": 0.0}, "measured": ["Measured: refractive index 1.61 (sainfeldite, at 589 nm)."], "structure": {"cell": {"a": 18.682, "b": 9.743, "c": 10.197, "beta": 96.46}, "sites": [["Ca", "4e", 0, 0.1057, 0.25], ["Ca", "8f", 0.1748, 0.0317, 0.8607], ["Ca", "8f", 0.1819, 0.4177, 0.8154], ["H", "8f", 0.017, 0.292, 0.01], ["H", "8f", 0.0291, 0.4728, 0.8546], ["H", "8f", 0.0616, 0.4055, 0.2723], ["H", "8f", 0.2069, 0.3613, 0.5221], ["H", "8f", 0.2345, 0.1563, 0.5783], ["As", "8f", 0.0849, 0.1839, 0.5851], ["As", "8f", 0.1579, 0.2633, 0.1237], ["O", "8f", 0.0157, 0.3039, 0.5742], ["O", "8f", 0.0724, 0.4797, 0.3369], ["O", "8f", 0.0702, 0.2746, 0.1531], ["O", "8f", 0.0747, 0.0707, 0.7041], ["O", "8f", 0.0856, 0.1088, 0.4373], ["O", "8f", 0.1624, 0.2685, 0.6326], ["O", "8f", 0.1613, 0.2426, 0.9597], ["O", "8f", 0.1987, 0.1273, 0.2025], ["O", "8f", 0.2038, 0.4068, 0.1731], ["O", "8f", 0.241, 0.4116, 0.4718]], "relaxed_in": "r²SCAN", "starting_structure": "a measured one from the Crystallography Open Database"}, "ground_state": {"method": "r²SCAN", "program": "dft", "energy_above_hull_meV_per_atom": 0, "magnetic_order": "none"}, "notes_on_the_results": {"notes": ["Every transition is moved up by 1.22 eV, which makes the least direct gap 6.05 eV, as in HSE06. The band gap in HSE06 is 6.02 eV, and without phonons nothing is absorbed between the two.", "The transition across r²SCAN's least direct gap, at Γ, is weak: its Kane energy 2|p|²/m is 0.02 eV, as a mean over polarisations. The first transition at that point whose mean Kane energy is 1 eV or more lies 0.71 eV higher.", "Direct absorption that is under 1 per μm, but can still matter in a thick piece, begins at the least direct gap of 6.05 eV.", "Some polarisation reaches 1 per μm at 6.43 eV, and at 6.73 eV all of them do, a spread of 0.30 eV. The first polarisation lies at 16° from a and the last at 25° from c, 88° apart.", "Up to 13 eV, the mean ε₂, smoothed by 0.1 eV, has peaks of 2.2 at 8.9 eV and 3.0 at 11.4 eV."]}, "run_times": {"this_property": ["HSE06 single point with band energies (78 atoms, 6 k-points, bands at 5 k-points): 77 s on 32 vCPUs (Intel Xeon).", "r²SCAN single point with independent-particle optics (78 atoms, 3×3×3 k-mesh, 498 bands, k·p interpolation between the k-points): 74 s on 16 vCPUs (AMD EPYC).", "r²SCAN single point with independent-particle optics (78 atoms, 3×3×3 k-mesh, 1 k-point for the optics, 185 empty bands): 39 s on 16 vCPUs (AMD EPYC).", "Together these used 71 vCPU-minutes."]}}